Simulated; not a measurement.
{"title": "HCl breaking its H–Cl bond, on bare Co(0001)", "sort": "an etchant's dissociation", "process": "chemical etching, by neutral molecules or atoms in a vacuum, with no ions, light or solvent", "equation": "the surface + HCl(g) → Cl (on 3 Co) + H (on 3 Co)", "notation": "A star marks an atom that is bound to the rest of the solid, a dot a dangling bond, and (g) one molecule or atom in the gas.", "surface": "bare Co(0001).", "molecules": ["HCl, hydrogen chloride"], "series": [{"series": "A molecule breaks one of its bonds on a bare surface (the surface: bare Co(0001))", "what_changes": "the etchant", "here": "HCl"}, {"series": "A molecule breaks one of its bonds on a bare surface (the etchant: HCl)", "what_changes": "the surface and its site", "here": "bare Co(0001)"}], "method": {"slab": "The slab was cut from the bulk crystal, with 4 atomic layers. The lowest 2 are held at the bulk's places. For this record DFT relaxed all but the 32 held atoms of the slab's 64 (Co₆₄), in a periodic cell of 9.85 by 9.85 Å at 120° (0.84 nm²) that is 22.5 Å high.", "dft": "Plane-wave PAW DFT, with a cutoff of 510 eV (around which the plane waves fade out), a 3×3 mesh of k-points shifted from Γ by 0.5 and 0.5 of a step, Gaussian smearing of 0.2 eV and a dipole correction. Each gas is one molecule in a box, at the same cutoff. Structures were converged on r²SCAN+rVV10's own forces, to 0.03 eV/Å unless a doubt says otherwise, by our optimiser, in which a learned potential only chooses the next point. Each energy is then a single point with a search for lower electronic states, magnetic ones included. That search keeps the metal's magnetic order.", "search": "Paths were searched with the potential PET-OMat (PET-OMat-S 1.0, learned from PBE with spin), with D3(BJ) added. From 1 choice of reacting atoms it relaxed 108 poses with the bonds half made, tried to climb from 14 of them to saddles, and drove the bonds from 10 other starts, and found 13 paths, repeats included. 2 of the lowest paths were then tried in DFT. The record gives one that runs downhill from the gas if there is one, and otherwise the lowest, preferring those without side reactions. A lower path, or another reaction altogether, may exist. Any barrier between the gas and the path's start wasn't searched for in DFT. Beside those counts, a second search from 30 new starts, with another learned potential, offered DFT one further path. The lowest product was sought from poses of the whole gas, and then by 375 relaxations in another learned potential, with the fragments set down at random sites or as in like cases' products. DFT relaxed 4 of the forms that those searches gave. The times that are listed leave out those searches' runs on the potentials.", "zero_point_terms": "They are harmonic, from the vibrations of 4 atoms at and around the reacting bonds, with all the others held."}, "known_errors": ["This sort of step hasn't been checked against measurements. Where 17 saddles from the same search were set against experiments, mostly for small molecules on silicon and metals, r²SCAN+rVV10's energy from the gas was off by 0.38 eV on average (70% of their mean size), and too low in 16. In a related check of 14 measured bonds of H, O, Cl and I atoms to metals, r²SCAN+rVV10 overbound by a mean 12% (28% in the four with a halogen), where RPBE erred by 5%.", "In a random 44 steps with a whole barrier, a harder search from another seed moved that by a mean 0.04 eV (3%), and lowered no highest saddle by over 0.05 eV, but in two it found only a barrier 0.3 or 0.5 eV (5 or 48%) higher. Of eight with a partial or stray path, it lowered one by 1.05 eV (75% of those barriers' mean). Of 11 with no barrier, it gave a saddle in one. ", "Energies are electronic ones, extrapolated to no smearing, with no zero-point, thermal or entropy terms and no spin–orbit coupling. They hold for this slab and coverage, and the slab's size wasn't varied for this case."], "reacting_bonds": {"mechanism_searched": "One H–Cl bond parts. The halves were drawn towards open atoms of the surface, but are free to end anywhere, or to part further.", "site_and_mechanism": "with Cl drawn to Co and H to Co", "bonds_to_break": ["Cl65–H66"], "pairs_that_the_search_drew_together": ["Co49–Cl65", "Co50–H66"]}, "outcome": "No barrier was found along this path. DFT followed it downhill to the reacted state. It starts 0.17 eV below the reactants apart, with the gas's nearest atom 3.2 Å from one of the surface's. The gas can also stay whole, as the adsorbed complex, and the barrier from that is unknown.", "values": [{"quantity": "barrier from the path's start to its end", "definition": "No saddle was found, in r²SCAN+rVV10. The other methods didn't test that.", "eV": {"r²SCAN+rVV10": 0.0}}, {"quantity": "adsorption energy", "definition": "The energy of the adsorbed complex less that of the reactants apart. It's negative where the gas binds, before it reacts. Only places near the reacting sites were searched.", "eV": {"r²SCAN+rVV10": -0.25, "rev-vdW-DF2": -0.21, "RPBE": 0.07}, "zero_point_term_to_add_eV": {"r²SCAN+rVV10": 0.0}}, {"quantity": "reaction energy", "definition": "The energy of the path's end less that of the reactants apart. It's negative where the step releases energy. The product is the minimum in which this path ends, and may not be the lowest.", "eV": {"r²SCAN+rVV10": -2.27, "rev-vdW-DF2": -1.93, "RPBE": -1.28}, "zero_point_term_to_add_eV": {"r²SCAN+rVV10": 0.03}}], "notes": ["A separate search over sites and conformers found no product of this equation alone that lies more than 0.05 eV below this path's."], "states": {"about": "All of these are r²SCAN+rVV10's, unless a key names another method. An atom's number is its place in the cell, and a bonded neighbour is any atom within about 1.3 times the sum of the covalent radii, which at a saddle can be a mere contact. Energies count from the surface before the step, with any arriving gas far away. Stiff vibrations are the harmonic ones above 1300 cm⁻¹, of the atoms around the reacting bonds alone. Atoms' moments are Hirshfeld's. Where a molecule has no bound empty level, its LUMO is a state of its box. A d band's centre is taken from 10 eV below the Fermi level to 5 eV above. The dipole is the whole cell's, and is positive where its positive end is on top.", "in_order": [{"state": "the surface before the step", "is": "a minimum", "bonded_neighbours_Å": {"Co49": "9 Co at 2.39 to 2.46", "Co50": "9 Co at 2.39 to 2.46"}, "bader_charges_e": {"Co49": -0.02, "Co50": -0.02}, "moments_muB": {"cell": 114.57, "Co49": 1.8, "Co50": 1.8}, "work_function_eV": 5.11, "d_band_centres_from_the_fermi_level_eV": {"Co49": -1.72, "Co50": -1.72}, "cell's_moment_by_method_muB": {"r²SCAN+rVV10": 114.6, "rev-vdW-DF2": 106.6, "RPBE": 107.5}, "dipole_e_Å": 0.02}, {"state": "the arriving gas", "is": "a molecule of HCl", "lengths_Å": {"Cl65–H66": 1.28}, "stiff_vibrations_per_cm": [2972], "bonded_neighbours_Å": {"Cl65": "H66 1.28", "H66": "Cl65 1.28"}, "bader_charges_e": {"Cl65": -0.29, "H66": 0.29}, "homo_lumo_gap_eV": {"r²SCAN+rVV10": 7.77}}, {"state": "the adsorbed complex", "is": "a minimum off the path, the lowest that was found with the gas whole, which may lie at another site", "energy_eV": -0.25, "lengths_Å": {"Cl65–H66": 1.32, "H66–Co49": 2.36, "H66–Co54": 2.44}, "stiff_vibrations_per_cm": [2283], "bonded_neighbours_Å": {"Co49": "9 Co at 2.39 to 2.47", "Co54": "9 Co at 2.39 to 2.47", "Cl65": "H66 1.32", "H66": "Cl65 1.32"}, "bader_charges_e": {"Co49": -0.01, "Co54": -0.02, "Cl65": -0.35, "H66": 0.24, "sum over the atoms from the gas": -0.11}, "moments_muB": {"cell": 114.54, "Co49": 1.79, "Co54": 1.78, "Cl65": -0.03, "H66": -0.02}, "work_function_eV": 5.5, "dipole_e_Å": -0.15}, {"state": "the path's start", "is": "no minimum, but the point from which DFT's free relaxation began, as the potential's search placed it", "energy_eV": -0.17, "lengths_Å": {"Cl65–H66": 1.29, "Co49–Cl65": 4.3, "Co50–H66": 3.34}}, {"state": "the path's end", "is": "a minimum", "energy_eV": -2.27, "lengths_Å": {"Cl65–H66": 3.16, "Co49–Cl65": 2.38, "Co50–H66": 1.74}, "bonded_neighbours_Å": {"Co49": "H66 1.76, Cl65 2.38, 9 Co at 2.46 to 2.51", "Co50": "H66 1.74, 9 Co at 2.41 to 2.48", "Cl65": "Co52 2.31, Co53 2.31, Co49 2.38", "H66": "Co50 1.74, Co61 1.74, Co49 1.76"}, "bader_charges_e": {"Co49": 0.22, "Co50": 0.08, "Cl65": -0.55, "H66": -0.36, "sum over the atoms from the gas": -0.91}, "moments_muB": {"cell": 115.18, "Co49": 1.78, "Co50": 1.78, "Cl65": 0.09, "H66": 0.0}, "work_function_eV": 5.06, "dipole_e_Å": 0.05, "other_bonds_since_the_reactants": "Co49–H66, Co52–Cl65, Co53–Cl65 and Co61–H66 formed"}]}, "structures": {"about": "Positions in Å of the reacting groups and the atoms that hold them, with the vacuum along +z. The minima and saddles are r²SCAN+rVV10's. The slab is periodic in its plane, so two bonded atoms may be printed a cell apart.", "the path's start": "Co49 1.23 0.71 11.99; Co50 0.00 2.84 11.99; Co52 2.46 -1.42 11.98; Co53 3.69 0.71 11.98; Co61 -1.23 0.71 11.98; Cl65 0.03 0.86 16.12; H66 0.00 1.16 14.87", "the path's end": "Co49 1.22 0.72 12.12; Co50 0.00 2.85 12.01; Co52 2.46 -1.44 12.06; Co53 3.70 0.73 12.06; Co61 -1.24 0.71 12.01; Cl65 2.57 -0.06 13.92; H66 -0.07 1.46 13.07"}, "run_times": ["search for the step's paths with the learned potential PET-OMat and D3(BJ) (66 atoms): 329 s on 16 vCPUs (AMD EPYC).", "starts for a second search with the learned potential PET-OMat and D3(BJ) (66 atoms): 184 s on 8 vCPUs (AMD EPYC).", "searches for saddles and their ends with a learned potential, and not DFT (66 atoms): 19 s on one shared H100.", "single points on a second search's paths with the learned potential PET-OMat and D3(BJ) (66 atoms): 16 s on 4 vCPUs (Intel Xeon).", "r²SCAN+rVV10 relaxation, with the learned potential PET-OMat choosing the steps, 7 runs (64 to 66 atoms): 352 to 848 s each on 16 vCPUs (AMD EPYC, AMD EPYC 9755).", "r²SCAN+rVV10 single point, with a search for lower electronic states, 9 runs (64 to 66 atoms): 246 to 551 s each on 16 vCPUs (AMD EPYC, AMD EPYC 9755, Intel Xeon, Intel Xeon 6975P-C).", "r²SCAN+rVV10 relaxation of a molecule in the DFT code, with the learned potential PET-MAD choosing the steps (2 atoms): 11 s on 8 vCPUs (AMD EPYC).", "r²SCAN+rVV10 single point of a molecule in the DFT code, with a search for lower electronic states (2 atoms): 14 s on 8 vCPUs (AMD EPYC).", "r²SCAN+rVV10 search for saddles and their ends in the DFT code, with the learned potential PET-OMat choosing the steps (66 atoms): 2,960 s on 16 vCPUs (AMD EPYC).", "rev-vdW-DF2 single point of a molecule in the DFT code, with a search for lower electronic states (2 atoms): 8 s on 8 vCPUs (AMD EPYC).", "RPBE single point of a molecule in the DFT code, with a search for lower electronic states (2 atoms): 5 s on 8 vCPUs (AMD EPYC).", "rev-vdW-DF2 single point, with a search for lower electronic states (64 atoms): 167 s on 16 vCPUs (Intel Xeon).", "RPBE single point, with a search for lower electronic states (64 atoms): 105 s on 16 vCPUs (AMD EPYC).", "rev-vdW-DF2 single points on 2 structures in the DFT code, with a search for lower electronic states (66 atoms): 290 s on 16 vCPUs (AMD EPYC).", "RPBE single points on 2 structures in the DFT code, with a search for lower electronic states (66 atoms): 759 s on 16 vCPUs (Intel Xeon).", "r²SCAN+rVV10 force constants by finite differences in the DFT code, 3 runs (64 to 66 atoms): 466 to 2,429 s each on 16 vCPUs (AMD EPYC, Intel Xeon).", "r²SCAN+rVV10 force constants by finite differences in the DFT code (2 atoms): 21 s on 8 vCPUs (AMD EPYC)."]}